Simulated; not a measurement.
{"material": "amorphous SiO₂/largely crystalline HfO₂ with an oxide layer of Po, at 10.9×10¹⁴ cations/cm²", "family": "thinner and thicker dipole layers between amorphous silica and largely crystalline hafnia", "design": {"dopant": "Po", "codopant": null, "share": 50, "cations": 12}, "added_cations_1e14_per_cm2": {"Po": 10.88}, "method": "Learned potentials made this structure. NEP89 quenched the two films, and PET-MAD relaxed them, and then, with every mass set to 25 u, melted the middle of the stack at 5000 K, held it at 3200 K for 4.5 ps, cooled it to 1400 K in 9 ps and then to 100 K, and relaxed it. r²SCAN at 500 eV (PAW, Γ point, dipole correction) then relaxed it for up to 12 steps, towards 0.12 eV/Å. Atoms tagged 0 stayed where the potentials put them, and those tagged 2 moved as one body. The undoped stacks' and crystalline oxides' values were calculated beforehand in the DFT code, with the same PAW files. A threshold shift is the vacuum step of a blank, which is the same stack with a layer of HfO₂, less this stack's. The blank's layer has as many cations as this one. What HSE06 adds to the blank is taken from a blank with eight. No cell was tested for whether bonds still join the silica to the hafnia.", "check_against_measurements": "At this dose the method failed its check. With La, Al and Y, mean shifts from the blank were 0.37 V off, where predicting no shift gives 0.29, though the three came out in the measured order. From the stack with no layer, which wasn't the check's zero, they were 0.20 V off. The measured values were interpolated or scaled from other doses, and the other elements and quantities are unchecked at this one. No measured shift was compared for Po.", "limits": "There is no silicon channel, gate metal or fixed charge, and the layer was put at the interface by hand. The potentials have no explicit long-range electrostatics. PET-MAD's energies favour large dipoles more than r²SCAN's do, so it probably exaggerates differences between layers. The slab's free faces can set its gap. The melt's height is fixed by an assumed volume for each oxide, which the added thickness mostly repeats.", "note": "This is one small glass. Its step scatters from glass to glass by 0.6 to 1.2 V, depending on the layer, so only the mean of many is a prediction. A state's shares are as the DFT code divides it among the atoms, and another division would give other shares.", "zero_of_the_shifts": "The blank only adds HfO₂ to HfO₂, which should shift nothing, yet its vacuum step lies 0.41 ± 0.05 V from that of the stack with no layer, for an unknown cause. So the zero of these shifts is unsure by about that much, and those from the blank were mostly more negative than the measured ones.", "threshold_shift_of_all_cells_V": {"mean": -0.994, "standard_error": 0.062, "cells": 125, "mean_from_the_stack_with_no_layer": -0.578}, "r2SCAN": {"vacuum_step_hafnia_less_silica_eV": 0.054, "slab_gap_eV": 1.873, "highest_filled_state_shares": {"O": 0.95, "Si": 0.0, "Hf": 0.05, "Po": 0.0}, "lowest_empty_state_shares": {"O": 0.45, "Si": 0.02, "Hf": 0.01, "Po": 0.52}, "threshold_shift_V": -1.883, "largest_force_left_eV_per_angstrom": 0.358, "dopants": {"Po": {"effective_coordination_number": 3.72, "oxygen_bond_angstrom": 2.101, "share_of_its_oxygens_on_Si": 0.24, "share_of_its_oxygens_on_Hf": 0.57}}, "Si_O_Si_bridges": 42, "oxygens_on_one_Si": 13, "O_O_bonds": 0}, "structure_from_the_learned_potentials": {"cell_angstrom": [10.5, 10.5, 31.0], "elements": "O Si O O O O Si O O O Si O O O Si O O Si O Si O Si O O O Si O Si Si O Si Si O O O O Si O O O O O Si O O O O O Si Si Si Si O O O O O O O O Si O O Si Si Si O O Si O Si O O Hf O Hf Hf Hf Hf O Hf O Hf Hf O O Hf O Hf O Hf O Hf O O Hf O O O Hf O Hf O O O O O O O O O O Hf O O O O O O O O O O O Hf Hf Hf O Hf O O Hf O O O O Hf O Hf O Hf O O O O O O O Po O O O O O Po O O Po Po Po O O O O Po Po O O O O Po Po Po O Po O Po O O O", "tags": "010100001001101001000101011101000010001111011110110101011011111010010011112211221221121212112222111112212221122121222111122212211112121112222121111111111111111111111111111111111111", "positions_angstrom": [[2.121, 7.28, 5.188], [7.025, 9.127, 9.703], [10.264, 1.556, 7.922], [9.42, 4.734, 19.933], [2.691, 8.242, 7.677], [8.355, 8.876, 6.742], [4.831, 10.38, 6.071], [0.05, 10.174, 5.962], [9.472, 2.493, 13.848], [6.27, 8.581, 8.31], [0.687, 0.964, 6.699], [8.682, 0.898, 11.786], [1.636, 2.753, 9.674], [10.127, 7.461, 5.559], [0.912, 9.61, 13.073], [0.096, 8.623, 7.974], [5.405, 4.219, 6.337], [5.465, 4.407, 9.968], [1.073, 3.748, 7.527], [0.381, 2.865, 8.682], [3.674, 9.359, 5.493], [8.41, 4.168, 10.13], [3.021, 3.514, 5.664], [8.578, 9.72, 9.797], [0.8, 4.905, 5.204], [8.475, 5.591, 18.852], [6.487, 9.375, 13.052], [5.418, 2.38, 12.438], [0.868, 6.426, 5.771], [7.56, 6.55, 12.889], [1.425, 3.586, 5.952], [3.498, 0.993, 8.294], [4.831, 1.484, 5.597], [4.603, 10.494, 7.664], [6.933, 2.311, 13.12], [6.742, 6.724, 6.58], [9.913, 8.779, 6.512], [4.023, 2.496, 7.896], [3.153, 0.604, 9.826], [9.64, 3.697, 9.24], [6.058, 10.177, 10.463], [8.481, 5.76, 10.482], [6.857, 8.356, 6.824], [5.848, 5.585, 11.135], [4.283, 8.716, 11.846], [6.992, 3.91, 9.413], [5.371, 2.993, 10.945], [1.055, 6.288, 7.39], [5.421, 9.887, 11.947], [7.269, 6.437, 11.32], [1.317, 7.613, 8.28], [9.577, 10.349, 10.949], [0.813, 2.128, 5.549], [10.131, 9.257, 12.06], [2.126, 0.716, 7.441], [2.511, 2.279, 11.778], [3.607, 4.556, 10.295], [6.137, 9.443, 5.828], [8.607, 3.502, 11.586], [1.602, 7.381, 9.873], [2.013, 0.902, 10.962], [2.812, 6.503, 12.514], [9.398, 6.629, 18.054], [5.452, 5.758, 6.951], [8.468, 2.274, 12.598], [3.242, 7.932, 6.159], [4.287, 6.706, 6.344], [0.52, 0.17, 14.232], [4.372, 2.923, 6.353], [5.309, 5.519, 8.557], [2.313, 3.672, 10.88], [7.007, 7.849, 10.658], [2.68, 6.476, 20.006], [6.508, 6.313, 21.421], [2.46, 3.496, 23.791], [4.21, 4.91, 24.277], [3.088, 7.23, 18.127], [9.311, 3.338, 21.604], [4.21, 10.157, 24.291], [5.964, 6.022, 23.997], [7.673, 0.583, 20.485], [9.458, 3.492, 23.795], [0.71, 4.908, 24.277], [0.368, 0.639, 20.415], [4.873, 0.839, 12.45], [2.459, 0.77, 23.995], [9.37, 8.627, 21.75], [4.208, 8.784, 25.762], [0.146, 7.277, 16.653], [7.706, 3.535, 25.75], [4.355, 0.344, 20.207], [9.933, 6.636, 14.936], [9.46, 2.242, 25.379], [2.459, 8.744, 23.807], [4.206, 3.538, 25.748], [0.711, 10.156, 24.291], [0.605, 2.163, 16.227], [7.854, 10.091, 22.187], [4.048, 9.96, 21.997], [0.789, 5.75, 20.143], [3.26, 1.968, 16.022], [7.712, 4.908, 24.281], [0.709, 6.342, 25.808], [5.938, 1.63, 20.195], [4.21, 1.099, 25.808], [5.957, 3.498, 23.793], [5.957, 8.745, 23.808], [0.758, 4.771, 21.997], [7.641, 2.226, 21.894], [0.71, 1.098, 25.809], [0.712, 3.536, 25.748], [4.071, 5.782, 14.763], [2.46, 7.489, 25.386], [4.156, 4.473, 22.219], [7.715, 6.342, 25.811], [9.46, 0.765, 24.0], [5.962, 0.77, 23.997], [7.905, 7.379, 22.112], [0.203, 7.377, 20.933], [7.199, 9.911, 15.738], [0.569, 9.986, 22.076], [9.461, 6.02, 23.993], [9.458, 8.742, 23.806], [4.21, 6.343, 25.806], [5.757, 3.114, 21.65], [7.708, 10.156, 24.293], [5.96, 2.246, 25.378], [5.17, 6.978, 18.386], [2.458, 3.373, 21.716], [0.703, 2.224, 21.693], [5.748, 4.075, 16.194], [2.461, 2.246, 25.377], [3.881, 2.025, 21.421], [2.458, 6.022, 23.992], [3.549, 8.88, 19.576], [2.296, 0.721, 19.418], [5.687, 4.999, 18.302], [7.71, 1.097, 25.812], [9.461, 7.488, 25.386], [0.71, 8.783, 25.762], [5.962, 7.491, 25.388], [4.698, 0.242, 17.972], [7.705, 8.782, 25.764], [2.178, 7.076, 16.021], [7.642, 0.308, 18.197], [4.088, 8.582, 16.693], [6.286, 7.224, 15.203], [0.086, 0.507, 18.18], [7.721, 8.31, 14.311], [2.077, 10.278, 12.142], [1.191, 4.586, 11.522], [0.435, 0.64, 10.446], [7.358, 6.482, 19.607], [7.619, 4.615, 17.901], [5.14, 1.934, 16.615], [6.114, 9.601, 19.909], [1.215, 4.58, 14.406], [3.535, 7.034, 10.745], [2.34, 3.867, 17.703], [0.661, 6.018, 13.153], [9.681, 9.038, 16.36], [5.769, 4.509, 20.212], [1.426, 8.242, 13.764], [7.572, 4.688, 22.155], [1.014, 2.336, 14.314], [5.86, 4.966, 14.371], [9.293, 1.894, 20.129], [1.412, 8.556, 17.956], [1.244, 5.75, 17.994], [4.695, 3.366, 13.53], [6.038, 9.027, 17.898], [8.926, 0.399, 16.636], [3.587, 7.786, 14.753], [2.006, 3.858, 19.741], [3.058, 8.123, 21.482], [4.78, 7.205, 21.736], [1.925, 0.012, 17.486], [3.723, 5.318, 17.55], [9.327, 9.81, 20.124], [4.5, 3.038, 18.216]]}, "structure_after_r2SCAN": {"cell_angstrom": [10.5, 10.5, 31.0], "elements": "O Si O O O O Si O O O Si O O O Si O O Si O Si O Si O O O Si O Si Si O Si Si O O O O Si O O O O O Si O O O O O Si Si Si Si O O O O O O O O Si O O Si Si Si O O Si O Si O O Hf O Hf Hf Hf Hf O Hf O Hf Hf O O Hf O Hf O Hf O Hf O O Hf O O O Hf O Hf O O O O O O O O O O Hf O O O O O O O O O O O Hf Hf Hf O Hf O O Hf O O O O Hf O Hf O Hf O O O O O O O Po O O O O O Po O O Po Po Po O O O O Po Po O O O O Po Po Po O Po O Po O O O", "tags": "010100001001101001000101011101000010001111011110110101011011111010010011112211221221121212112222111112212221122121222111122212211112121112222121111111111111111111111111111111111111", "positions_angstrom": [[2.121, 7.28, 5.188], [7.004, 9.115, 9.701], [10.264, 1.556, 7.922], [9.277, 4.554, 19.667], [2.691, 8.242, 7.677], [8.355, 8.876, 6.742], [4.831, 10.38, 6.071], [0.05, 10.174, 5.962], [9.414, 2.416, 13.691], [6.27, 8.581, 8.31], [0.687, 0.964, 6.699], [8.632, 1.071, 11.476], [1.658, 2.685, 9.627], [10.127, 7.461, 5.559], [0.8, 9.703, 13.118], [0.096, 8.623, 7.974], [5.405, 4.219, 6.337], [5.434, 4.36, 9.92], [1.073, 3.748, 7.527], [0.381, 2.865, 8.682], [3.674, 9.359, 5.493], [8.365, 4.198, 10.049], [3.021, 3.514, 5.664], [8.574, 9.636, 9.773], [0.8, 4.905, 5.204], [8.299, 5.261, 18.539], [6.099, 9.114, 13.011], [5.349, 2.333, 12.32], [0.868, 6.426, 5.771], [7.62, 6.493, 12.761], [1.425, 3.586, 5.952], [3.498, 0.993, 8.294], [4.831, 1.484, 5.597], [4.603, 10.494, 7.664], [6.871, 2.247, 12.981], [6.742, 6.724, 6.58], [9.913, 8.779, 6.512], [4.023, 2.496, 7.896], [3.157, 0.611, 9.837], [9.633, 3.661, 9.256], [6.08, 10.204, 10.455], [8.413, 5.814, 10.267], [6.857, 8.356, 6.824], [5.839, 5.504, 11.108], [4.032, 8.824, 11.493], [6.962, 3.858, 9.344], [5.312, 2.905, 10.812], [1.055, 6.288, 7.39], [5.266, 9.856, 11.84], [7.236, 6.405, 11.227], [1.317, 7.613, 8.28], [9.546, 10.4, 10.861], [0.813, 2.128, 5.549], [9.992, 9.432, 12.119], [2.126, 0.716, 7.441], [2.442, 2.343, 11.76], [3.609, 4.529, 10.224], [6.137, 9.443, 5.828], [8.503, 3.683, 11.583], [1.588, 7.409, 9.866], [1.982, 0.943, 10.941], [2.706, 6.576, 12.383], [9.154, 6.321, 17.693], [5.452, 5.758, 6.951], [8.396, 2.331, 12.452], [3.242, 7.932, 6.159], [4.287, 6.706, 6.344], [0.498, 0.171, 14.39], [4.372, 2.923, 6.353], [5.309, 5.519, 8.557], [2.292, 3.692, 10.794], [6.864, 7.833, 10.639], [2.484, 6.369, 19.714], [6.263, 6.113, 21.105], [2.283, 3.305, 23.473], [4.033, 4.719, 23.959], [2.93, 7.016, 17.852], [9.155, 3.148, 21.316], [4.032, 9.966, 23.973], [5.787, 5.831, 23.679], [7.544, 0.431, 20.161], [9.282, 3.302, 23.477], [0.532, 4.717, 23.959], [0.232, 0.489, 20.118], [4.764, 0.811, 12.384], [2.282, 0.579, 23.677], [9.196, 8.472, 21.424], [4.032, 8.593, 25.444], [-0.03, 7.05, 16.428], [7.529, 3.344, 25.432], [4.219, 0.22, 19.939], [9.831, 6.5, 14.638], [9.284, 2.051, 25.061], [2.282, 8.553, 23.489], [4.029, 3.347, 25.43], [0.534, 9.965, 23.973], [0.377, 2.699, 16.113], [7.705, 9.915, 21.847], [3.87, 9.778, 21.681], [0.627, 5.572, 19.899], [3.043, 1.742, 15.784], [7.535, 4.717, 23.962], [0.532, 6.151, 25.49], [5.797, 1.463, 19.905], [4.033, 0.908, 25.489], [5.78, 3.307, 23.475], [5.78, 8.554, 23.489], [0.611, 4.605, 21.71], [7.499, 2.046, 21.584], [0.533, 0.907, 25.491], [0.536, 3.346, 25.43], [4.101, 5.779, 14.493], [2.283, 7.298, 25.068], [3.989, 4.321, 21.907], [7.538, 6.151, 25.493], [9.282, 0.574, 23.682], [5.785, 0.58, 23.679], [7.727, 7.198, 21.562], [0.064, 7.22, 20.645], [7.095, 9.959, 15.432], [0.449, 9.803, 21.741], [9.284, 5.829, 23.675], [9.281, 8.551, 23.488], [4.033, 6.152, 25.488], [5.611, 2.942, 21.368], [7.531, 9.965, 23.975], [5.783, 2.055, 25.06], [5.004, 6.896, 18.075], [2.316, 3.183, 21.44], [0.543, 2.052, 21.403], [5.629, 3.99, 15.938], [2.284, 2.056, 25.058], [3.754, 1.854, 21.167], [2.282, 5.831, 23.674], [3.307, 8.829, 19.147], [2.199, 0.662, 19.236], [5.576, 4.841, 18.025], [7.533, 0.906, 25.494], [9.284, 7.297, 25.068], [0.533, 8.592, 25.444], [5.785, 7.3, 25.07], [4.574, 0.154, 17.663], [7.528, 8.591, 25.446], [2.046, 6.846, 15.72], [7.517, 0.215, 17.923], [3.866, 8.505, 16.43], [6.387, 7.113, 15.185], [0.117, 0.338, 17.829], [7.643, 8.301, 14.201], [1.962, 10.41, 12.214], [1.142, 4.674, 11.249], [0.445, 0.593, 10.356], [7.076, 6.12, 19.192], [7.482, 4.184, 17.674], [4.966, 1.804, 16.318], [5.946, 9.401, 19.603], [1.201, 4.598, 14.046], [3.496, 7.017, 10.63], [2.158, 3.693, 17.473], [0.51, 6.041, 12.914], [9.346, 8.766, 16.145], [5.501, 4.319, 19.913], [1.261, 8.25, 13.659], [7.36, 4.51, 21.822], [0.926, 2.402, 14.275], [5.861, 4.934, 14.196], [9.159, 1.738, 19.807], [1.191, 8.29, 17.67], [1.065, 5.546, 17.697], [4.656, 3.36, 13.374], [5.835, 8.849, 17.643], [8.865, 0.222, 16.449], [3.38, 7.692, 14.511], [1.845, 3.71, 19.49], [2.834, 8.011, 21.199], [4.554, 7.088, 21.368], [2.012, -0.328, 17.394], [3.58, 5.138, 17.329], [9.205, 9.645, 19.775], [4.436, 2.865, 17.914]]}, "run_times": ["melt and quench of 2 cells with the learned potential PET-MAD, 64 runs (180 atoms): 2,282 to 5,614 s each on 4 vCPUs (AMD EPYC, Intel Xeon).", "r²SCAN relaxation, 125 runs (180 atoms): 620 to 2,383 s each on 16 vCPUs (AMD EPYC, Intel Xeon).", "HSE06 single point, 4 runs (180 atoms): 995 to 1,113 s each on 16 vCPUs (AMD EPYC)."]}